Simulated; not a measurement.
{"material": "amorphous In₀.₇Ga₀.₃O₁.₅ on GaN", "family": "amorphous insulators on GaN and silicon carbide", "design": {"channel": "GaN", "host": "In", "guest": "Ga", "share": 0.3, "nitrogen": 0}, "what": "one cell of amorphous In₀.₇Ga₀.₃O₁.₅", "formula": "Ga15In35O75", "method": "Quenched from the melt with the learned potential PET-MAD, which also gave the vibrations, and relaxed with its cell in r²SCAN (our DFT code). The gap with vibrations is from one snapshot, so its difference from the gap at rest is noisy. A gap is at Γ. It passes over one filled level for every 20 anions, and up to as many empty ones that are spread over fewer than ten atoms. The optical permittivity is from r²SCAN in VASP.", "check_against_measurements": {"summary": "Barriers for holes were compared with 18 photoemission values from three groups, mostly of simple oxides on GaN. A change of insulator within one group's values was 0.63 eV off, against 1.03 eV for predicting no change, but among the metal oxides alone it was hardly better than predicting no change. Barriers for electrons failed the same check (1.6 eV off, no better than no change), and oxynitrides, the interface's own dipole and the other properties are unchecked.", "properties": {"barrier for holes": {"bar": "missed, with an error in a change of 0.63 eV, where 0.5 was allowed and predicting no change gives 1.03", "least_change_taken_as_resolved": "0.65 eV"}}, "failed": {"barrier for electrons": "an error in a change of 1.63 eV, against a bar of 0.50 and 1.60 for predicting no change"}}, "known_limit": "Against 12 measured cases on GaN and SiC, ten of this method's conduction edges were within about 0.8 eV, as often high as low. MgO's was about 3 eV too low, and that of an oxide of Al and Ti 1.5 eV too high. So a change in the barrier for electrons between insulators was no better than predicting none.", "caveats": ["By our own rule, a cell is partly crystallised if its cations' strongest Bragg peak is over half a perfect crystal's. Glassy ones have 0.15 to 0.4 of it, and some lie between.", "The hybrid's gaps of these glasses can miss those of real films by about 2 eV either way. Silica's is 9.9 eV against a measured 8.9 (Afanas'ev and Stesmans, 2000), and MgO's barriers on GaN are 2.3 eV for holes and 0.1 for electrons, against a measured 1.2 and 2.8 (Supardan and colleagues, 2019)."], "quench_ps": 13.8, "partly_crystallised": false, "density_g_cm3": 6.001, "optical_permittivity_zz": 4.07, "gap_ev": {"r2scan": 1.592, "hse06": 2.6, "dielectric_dependent_pbe0": 3.282, "dielectric_dependent_pbe0_with_vibrations": 3.092}, "cations": {"Ga": {"anions_around": 4.2, "median_bond_angstrom": 1.859}, "In": {"anions_around": 5.257, "median_bond_angstrom": 2.126}}, "largest_force_left_ev_angstrom": 0.028, "structure_from_learned_potential": {"lattice_angstrom": [[12.012, 0.0, 0.0], [0.0, 12.012, 0.0], [0.0, 0.0, 12.012]], "sites_fractional": [["Ga", 0.8319, 0.2606, 0.967], ["O", 0.9534, 0.9805, 0.2949], ["O", 0.2957, 0.7695, 0.6308], ["O", 0.3454, 0.2328, 0.2961], ["In", 0.0013, 0.8801, 0.9688], ["O", 0.1579, 0.5951, 0.1958], ["O", 0.3708, 0.6314, 0.1389], ["Ga", 0.9086, 0.4721, 0.08], ["O", 0.6858, 0.7883, 0.8475], ["In", 0.6404, 0.1214, 0.3372], ["In", 0.9681, 0.7671, 0.6824], ["O", 0.6493, 0.1724, 0.6541], ["O", 0.8915, 0.9769, 0.8664], ["Ga", 0.4358, 0.3252, 0.3832], ["O", 0.5426, 0.3781, 0.7109], ["In", 0.6963, 0.7467, 0.6727], ["O", 0.2068, 0.1223, 0.4469], ["O", 0.5549, 0.0424, 0.8125], ["O", 0.0156, 0.0257, 0.0649], ["O", 0.2441, 0.1057, 0.0015], ["O", 0.6974, 0.9718, 0.4414], ["In", 0.429, 0.953, 0.2065], ["O", 0.0646, 0.9004, 0.733], ["In", 0.381, 0.1142, 0.4721], ["O", 0.3689, 0.2053, 0.7475], ["In", 0.0391, 0.4436, 0.5676], ["O", 0.6166, 0.2407, 0.2021], ["O", 0.2907, 0.9886, 0.8197], ["In", 0.2965, 0.3415, 0.6646], ["O", 0.8478, 0.3085, 0.8228], ["Ga", 0.0248, 0.2631, 0.143], ["In", 0.6296, 0.8061, 0.3969], ["O", 0.2168, 0.5873, 0.9486], ["Ga", 0.427, 0.9844, 0.7503], ["In", 0.318, 0.2063, 0.1238], ["O", 0.7519, 0.6896, 0.4942], ["In", 0.8743, 0.016, 0.4476], ["In", 0.0675, 0.5287, 0.3268], ["O", 0.5834, 0.4788, 0.1259], ["O", 0.7144, 0.5359, 0.8756], ["In", 0.2338, 0.1607, 0.8431], ["In", 0.2956, 0.4877, 0.2084], ["In", 0.5286, 0.8127, 0.9312], ["O", 0.5431, 0.6406, 0.6955], ["O", 0.2158, 0.3536, 0.8458], ["In", 0.7852, 0.6838, 0.9493], ["O", 0.0744, 0.8101, 0.1313], ["Ga", 0.1895, 0.2521, 0.3418], ["O", 0.9684, 0.6744, 0.3386], ["In", 0.6397, 0.319, 0.568], ["O", 0.9869, 0.2576, 0.997], ["O", 0.9994, 0.47, 0.7319], ["O", 0.9246, 0.8521, 0.5255], ["O", 0.3548, 0.2903, 0.5111], ["In", 0.5419, 0.2172, 0.7861], ["O", 0.7003, 0.0284, 0.1991], ["In", 0.6236, 0.0088, 0.5967], ["O", 0.7852, 0.4141, 0.5939], ["Ga", 0.4902, 0.561, 0.429], ["O", 0.1317, 0.3043, 0.6161], ["O", 0.9527, 0.7289, 0.8897], ["O", 0.4782, 0.0292, 0.3559], ["Ga", 0.8722, 0.7561, 0.4216], ["O", 0.8402, 0.652, 0.7019], ["Ga", 0.4494, 0.7482, 0.6285], ["O", 0.8968, 0.2073, 0.2044], ["In", 0.0662, 0.5953, 0.8599], ["Ga", 0.474, 0.5128, 0.7358], ["O", 0.1951, 0.405, 0.3247], ["O", 0.3098, 0.3751, 0.0724], ["O", 0.4466, 0.8315, 0.7754], ["O", 0.4415, 0.4907, 0.8885], ["O", 0.3261, 0.5117, 0.6781], ["O", 0.1212, 0.6779, 0.718], ["O", 0.148, 0.19, 0.2006], ["O", 0.1438, 0.5644, 0.5021], ["O", 0.7472, 0.9285, 0.6858], ["O", 0.4454, 0.019, 0.6022], ["O", 0.0751, 0.1686, 0.7858], ["O", 0.7704, 0.1246, 0.9944], ["O", 0.5886, 0.64, 0.3421], ["In", 0.885, 0.3021, 0.3512], ["In", 0.7212, 0.9703, 0.8584], ["O", 0.6211, 0.9502, 0.0025], ["In", 0.9255, 0.7432, 0.187], ["In", 0.8632, 0.0503, 0.1407], ["In", 0.8194, 0.4719, 0.7529], ["O", 0.5504, 0.2364, 0.4367], ["O", 0.5698, 0.822, 0.5638], ["O", 0.0433, 0.2584, 0.4097], ["In", 0.6871, 0.8616, 0.1434], ["In", 0.0304, 0.3304, 0.8414], ["O", 0.1838, 0.8394, 0.9466], ["O", 0.4299, 0.464, 0.324], ["O", 0.4462, 0.0916, 0.1026], ["O", 0.6261, 0.7155, 0.0493], ["O", 0.395, 0.6479, 0.5051], ["O", 0.7803, 0.3773, 0.061], ["O", 0.8532, 0.6125, 0.0974], ["O", 0.7906, 0.1731, 0.4207], ["O", 0.9745, 0.0915, 0.5731], ["Ga", 0.6797, 0.3769, 0.1885], ["In", 0.223, 0.7136, 0.0835], ["O", 0.5895, 0.4703, 0.4964], ["O", 0.7834, 0.8005, 0.2954], ["In", 0.5356, 0.6412, 0.1778], ["O", 0.755, 0.4153, 0.3135], ["Ga", 0.2551, 0.6237, 0.5858], ["O", 0.9909, 0.4103, 0.1949], ["In", 0.217, 0.8269, 0.7718], ["Ga", 0.2962, 0.4542, 0.9379], ["In", 0.6082, 0.1303, 0.0621], ["Ga", 0.2826, 0.9555, 0.9993], ["O", 0.3953, 0.8555, 0.0331], ["O", 0.9802, 0.4757, 0.9456], ["O", 0.5429, 0.8281, 0.2398], ["O", 0.8442, 0.8502, 0.0688], ["O", 0.5824, 0.2683, 0.9452], ["Ga", 0.0906, 0.1799, 0.533], ["O", 0.2606, 0.948, 0.1688], ["In", 0.5977, 0.44, 0.9592], ["O", 0.9357, 0.4627, 0.4326], ["In", 0.7552, 0.5207, 0.4534], ["In", 0.1016, 0.9839, 0.2086], ["In", 0.9696, 0.0439, 0.7356]]}, "structure_after_r2scan": {"lattice_angstrom": [[12.055, 0.13, -0.179], [0.13, 11.875, -0.242], [-0.179, -0.242, 12.118]], "sites_fractional": [["Ga", 0.829, 0.2582, 0.9651], ["O", 0.956, 0.9758, 0.2936], ["O", 0.2937, 0.7608, 0.6375], ["O", 0.3421, 0.2259, 0.2999], ["In", 0.9993, 0.8839, 0.9689], ["O", 0.156, 0.5985, 0.2043], ["O", 0.3658, 0.6351, 0.146], ["Ga", 0.9093, 0.4745, 0.0798], ["O", 0.6895, 0.7882, 0.8476], ["In", 0.6388, 0.122, 0.3361], ["In", 0.9597, 0.7672, 0.6844], ["O", 0.6493, 0.1701, 0.6505], ["O", 0.8943, 0.9822, 0.8618], ["Ga", 0.43, 0.3226, 0.3881], ["O", 0.5529, 0.3805, 0.7144], ["In", 0.6927, 0.7432, 0.6732], ["O", 0.2053, 0.1176, 0.442], ["O", 0.5581, 0.0449, 0.8097], ["O", 0.014, 0.0301, 0.0695], ["O", 0.2434, 0.1071, 0.0007], ["O", 0.696, 0.971, 0.4427], ["In", 0.4296, 0.9548, 0.2007], ["O", 0.0604, 0.9018, 0.7256], ["In", 0.3795, 0.1094, 0.4693], ["O", 0.3725, 0.2029, 0.7507], ["In", 0.0391, 0.4449, 0.5729], ["O", 0.6204, 0.2429, 0.201], ["O", 0.2907, 0.9875, 0.815], ["In", 0.295, 0.3372, 0.6684], ["O", 0.8467, 0.3046, 0.8237], ["Ga", 0.0211, 0.2611, 0.1443], ["In", 0.629, 0.8061, 0.3944], ["O", 0.2152, 0.588, 0.9532], ["Ga", 0.4262, 0.9895, 0.7479], ["In", 0.3153, 0.2088, 0.1269], ["O", 0.752, 0.6909, 0.4897], ["In", 0.8733, 0.0117, 0.4451], ["In", 0.0666, 0.5265, 0.3294], ["O", 0.5831, 0.4821, 0.1243], ["O", 0.7173, 0.5353, 0.8745], ["In", 0.2386, 0.1622, 0.8442], ["In", 0.2943, 0.4908, 0.2135], ["In", 0.5309, 0.8153, 0.9252], ["O", 0.5425, 0.6396, 0.6978], ["O", 0.2178, 0.3545, 0.8479], ["In", 0.7871, 0.6848, 0.9506], ["O", 0.0737, 0.8123, 0.1289], ["Ga", 0.1877, 0.2506, 0.3434], ["O", 0.9725, 0.6772, 0.3383], ["In", 0.6418, 0.3184, 0.5681], ["O", 0.9833, 0.2586, 0.9988], ["O", 0.9979, 0.465, 0.736], ["O", 0.9228, 0.8521, 0.5252], ["O", 0.3572, 0.2864, 0.5157], ["In", 0.5471, 0.2192, 0.783], ["O", 0.7002, 0.0288, 0.1998], ["In", 0.6215, 0.003, 0.597], ["O", 0.7917, 0.4042, 0.5918], ["Ga", 0.4949, 0.5606, 0.426], ["O", 0.1329, 0.3013, 0.6154], ["O", 0.9481, 0.7314, 0.8874], ["O", 0.4798, 0.0261, 0.3549], ["Ga", 0.8702, 0.7526, 0.4206], ["O", 0.8376, 0.6451, 0.6944], ["Ga", 0.4486, 0.7475, 0.6279], ["O", 0.8961, 0.2085, 0.2048], ["In", 0.0647, 0.5956, 0.8606], ["Ga", 0.4752, 0.5136, 0.7394], ["O", 0.1966, 0.4034, 0.3237], ["O", 0.312, 0.3769, 0.0745], ["O", 0.4558, 0.8369, 0.7687], ["O", 0.4423, 0.4923, 0.8901], ["O", 0.3296, 0.5079, 0.6768], ["O", 0.1127, 0.6768, 0.7224], ["O", 0.146, 0.1869, 0.2013], ["O", 0.1436, 0.5587, 0.5052], ["O", 0.7458, 0.9215, 0.6873], ["O", 0.443, 0.0174, 0.6003], ["O", 0.078, 0.1697, 0.7873], ["O", 0.7687, 0.1234, 0.9946], ["O", 0.5809, 0.6418, 0.3386], ["In", 0.8825, 0.3005, 0.3542], ["In", 0.7239, 0.9706, 0.8597], ["O", 0.6223, 0.9522, 0.0004], ["In", 0.9295, 0.7526, 0.1915], ["In", 0.8602, 0.0486, 0.1421], ["In", 0.8187, 0.4674, 0.752], ["O", 0.5524, 0.2401, 0.4347], ["O", 0.5667, 0.8165, 0.5603], ["O", 0.0435, 0.2593, 0.4091], ["In", 0.6862, 0.861, 0.1415], ["In", 0.0292, 0.3299, 0.8487], ["O", 0.1796, 0.8427, 0.9442], ["O", 0.4288, 0.4584, 0.3266], ["O", 0.4477, 0.0965, 0.1068], ["O", 0.6239, 0.7136, 0.0436], ["O", 0.3947, 0.644, 0.5034], ["O", 0.7795, 0.3808, 0.0599], ["O", 0.8564, 0.6191, 0.0983], ["O", 0.792, 0.1715, 0.4182], ["O", 0.9751, 0.0928, 0.5707], ["Ga", 0.6804, 0.3794, 0.1871], ["In", 0.2165, 0.7125, 0.0902], ["O", 0.5958, 0.476, 0.5011], ["O", 0.7828, 0.7997, 0.2939], ["In", 0.5327, 0.6474, 0.1719], ["O", 0.7563, 0.4187, 0.3133], ["Ga", 0.2619, 0.6159, 0.5806], ["O", 0.991, 0.4126, 0.1946], ["In", 0.2097, 0.8265, 0.7706], ["Ga", 0.3004, 0.4554, 0.9421], ["In", 0.6058, 0.1326, 0.0593], ["Ga", 0.2799, 0.9544, 0.9982], ["O", 0.4002, 0.8609, 0.0275], ["O", 0.9818, 0.4796, 0.9489], ["O", 0.5456, 0.8288, 0.2348], ["O", 0.8441, 0.857, 0.0703], ["O", 0.5854, 0.2702, 0.9443], ["Ga", 0.0897, 0.1765, 0.5286], ["O", 0.2601, 0.9449, 0.1658], ["In", 0.6042, 0.4439, 0.9584], ["O", 0.9364, 0.4664, 0.4366], ["In", 0.7593, 0.5182, 0.4604], ["In", 0.1038, 0.9901, 0.2111], ["In", 0.9683, 0.0489, 0.733]]}, "run_times": ["r²SCAN and HSE06 on the channel's crystal in our DFT code (4 atoms): 11 s on 16 vCPUs (Intel Xeon).", "melt, quench and vibrations of the glass with PET-MAD, 6 runs (125 atoms): 2,490 to 2,664 s each on 4 vCPUs (AMD EPYC).", "r²SCAN relaxation of the glass in our DFT code, 6 runs (125 atoms): 213 to 1,083 s each on 16 vCPUs (AMD EPYC, Intel Xeon).", "levels of the glass in our DFT code, once with HSE06 and twice with dielectric-dependent PBE0, 6 runs (125 atoms): 393 to 873 s each on 16 vCPUs (AMD EPYC, Intel Xeon).", "melt and quench of the insulator on the channel with PET-MAD, 10 runs (302 atoms): 682 to 2,170 s each on 16 vCPUs (AMD EPYC, Intel Xeon).", "r²SCAN relaxation of the stack in our DFT code, 10 runs (392 atoms): 520 to 2,095 s each on 16 vCPUs (AMD EPYC, Intel Xeon)."]}